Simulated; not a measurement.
{"series": "Interstitial Co at the Lomer edge dislocation in diamond-cubic elements", "what_changes": "the host", "about": "These values are gathered from the members' own records, and the series may have further members that aren't given here. A pair of members is compared in the methods that have both. The methods disagree on it if two put it in opposite orders, each by more than any stated margin, and it's otherwise too close to tell if one is within that margin. Signs are counted likewise. A percentage is null where the mean size is within the margin. Agreement between methods doesn't show that they're right.", "quantities": [{"quantity": "the binding energy at the best place found, with the Fermi level at mid-gap unless a note says otherwise, in eV (positive for attraction)", "methods_and_checks": ["Plane-wave PAW DFT, on periodic arrays of dislocations 1 to 4 nm apart. r²SCAN relaxed the structures, and the other methods are single points. This kind of calculation missed its small check against measurements. In Si, r²SCAN binds neutral O 44% and neutral B 90% more strongly than measured, and neutral Au 53% more weakly, though measurements average over sites. A weaker check of sites, mostly against images of nitride alloys, passed with 9 of 10: in eight cases in GaN, AlN and diamond (four from one experiment) r²SCAN puts the solute on the observed side of the core, as its size alone would, and in GaN it picks the dislocation that gathers more Al, but not the one that gathers more Mg. Binding energies in other hosts, and the charge levels, are unchecked."], "members": [{"member": "Si", "note": "Its charge is +1 at the core and +1 in the perfect crystal. Its record lists doubts.", "r²SCAN": 0.3, "HSE06": 0.21, "dielectric-dependent r²SCAN hybrid": 0.25}, {"member": "Ge", "note": "Its charge is +1 at the core and +1 in the perfect crystal. Its Fermi level is 12% of the way up the gap. In r²SCAN the clean cell would itself take up charge at that Fermi level, so the neutral line isn't the true reference there. Its record lists other doubts."}]}]}